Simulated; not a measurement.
{"formula": "Ag3NbF8", "space_group": "C222", "property": "Bader charges", "method": {"name": "r²SCAN+rVV10, with Bader's analysis of the density", "program": "our DFT code", "known_error": "In our tests on over 100 crystals, our DFT code's and VASP's mean charges of an element differed by 0.01 e in the median, and by about 0.3 e at most, in perchlorates, where our DFT code's match a calculation with all the electrons."}, "notes": ["Sites are numbered by element in the order of the structure's list, and are given only where an element's atoms differ by 0.05 e or more.", "A Bader charge is not an oxidation state: in a salt it's usually smaller, and in an alloy it also counts how the atoms share the space.", "Our own script averages the atoms' charges, and gives any maximum of the density on a bond between two like atoms of a non-metal or metalloid to those atoms.", "The remaining notes are on the crystal's structure and ground state.", "r²SCAN+rVV10 puts Cu's and Ag's filled d levels too high, so such a compound's gap is typically 1 to 2 eV too narrow, and can close."], "caution": "The crystal's structure or ground state is in some doubt; see the notes after the results.", "values": {"mean_charges_e": {"Ag": 0.78, "Nb": 3.14, "F": -0.69}, "charges_of_unlike_sites_e": {"Ag1": 0.73, "Ag2": 0.81}, "mean_basin_volumes_Å3": {"Ag": 22.6, "Nb": 8.6, "F": 15.9}}, "structure": {"cell": {"a": 5.571, "b": 10.336, "c": 7.751}, "sites": [["Ag", "2a", 0, 0, 0], ["Ag", "4k", 0.25, 0.25, 0.7786], ["Nb", "2d", 0, 0, 0.5], ["F", "4g", 0, 0.2019, 0], ["F", "4h", 0, 0.1861, 0.5], ["F", "8l", 0.2392, 0.0131, 0.6741]], "relaxed_in": "r²SCAN+rVV10", "starting_structure": "a calculated one from the Alexandria database"}, "ground_state": {"method": "r²SCAN+rVV10", "program": "our DFT code", "energy_above_hull_meV_per_atom": 144, "magnetic_order": "none"}, "notes_on_the_results": {"notes": ["The basins leave out 9% of the cell, where the density is under 0.001 electrons per bohr³.", "The remaining notes are on the crystal's structure and ground state.", "Started from a learned potential's guess instead, DFT relaxes the crystal into another form, with space group C222 and 16.50 Å³ per atom, which is 9 meV per atom lower, and which the energy above the hull doesn't count."]}, "run_times": {"this_property": ["Our DFT code, r²SCAN+rVV10 single point with Bader charges (12 atoms, 180 k-points): 35 s on 4 vCPUs (AMD EPYC)."]}}